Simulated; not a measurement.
{"formula": "TlGdTe2", "space_group": "R-3m", "property": "phonon spectrum", "method": {"name": "harmonic phonons by finite displacements in r²SCAN+rVV10", "program": "The DFT code for the forces and phonopy 4.13 for the dynamical matrices, with our own scripts for the force constants, their interpolation and the sums", "known_error": "In our tests of r²SCAN on magnetic insulators, mostly with a U, the highest optical frequency at Γ, without any longitudinal shift, was typically 1% from the measured one and at worst 35% (17 crystals), and the entropy, which lacks the spins' part, up to 22% too low (4). Those tests had phonopy's usual interpolation, and not this one, which hasn't been tested against measurement. It's least sure for the softest sound waves, which it can make too stiff or too soft, and so for the displacements, above all in layers, chains or molecules."}, "notes": ["The force constants are from frozen waves at 6 distinct wavevectors, on a superlattice that is at least 8 Å across.", "Its magnetic state has less symmetry than its space group, as has any distortion that comes with it, which can split modes, and where it makes two kinds of one named point, the softer is listed.", "The LO–TO splitting is from Born charges and ε∞ found by perturbation theory with PBEsol, on the crystal as relaxed in PBEsol, so the longitudinal modes and the highest frequency are less sure than the rest.", "The optical frequencies at Γ are without the shift of the longitudinal modes.", "On a superlattice under 10 Å across the displacements may be off by 5% or more, since it has few of the long waves on which they rest.", "The sums over the modes are given whether or not the crystal survives to each temperature, and leave out anharmonicity, thermal expansion and the spins' part.", "An instability between the calculated wavevectors could be missed, as could a weak one to a uniform strain.", "The Debye temperature is that of a Debye spectrum with the same mean frequency, and can lie far from the usual one, which rests on the sound waves.", "Wavevectors q are in the reciprocal axes of the conventional cell.", "The vibrations are calculated without spin–orbit coupling, which can shift them with such heavy atoms.", "The remaining notes are on the crystal's structure and ground state.", "Without spin–orbit coupling, a narrow gap in r²SCAN+rVV10 of a compound of Sb, Te, Hg or Tl can be too wide as well as too narrow.", "With spin–orbit coupling a gap in r²SCAN+rVV10 is usually too narrow, so it needn't be nearer the real one than the gap without.", "r²SCAN+rVV10 can choose the wrong magnetic order, or give one to a crystal that really has none."], "values": {"has_imaginary_modes": false, "highest_frequency_cm-1": 158, "optical_frequencies_at_gamma_cm-1": [45, 45, 62, 95, 95, 107, 108, 117, 142], "highest_longitudinal_frequency_at_gamma_cm-1": 154, "frequencies_at_zone_boundary_cm-1": {"q = (0, 1/2, 1)": [32, 33, 40, 59, 60, 86, 95, 101, 107, 114, 116, 132], "q = (0, 0, 3/2)": [34, 34, 34, 34, 49, 61, 93, 93, 108, 109, 122, 158], "q = (1/2, 0, 1/2)": [37, 40, 49, 57, 58, 83, 90, 92, 108, 116, 116, 141]}, "dispersion_cm-1": {"(ζ, 0, 0)": {"ζ = 0": [0, 0, 0, 45, 47, 62, 95, 95, 108, 117, 140, 142], "ζ = 3/8*": [36, 41, 43, 56, 57, 81, 90, 97, 109, 112, 118, 140], "ζ = 3/4*": [29, 33, 44, 52, 59, 72, 90, 103, 110, 112, 128, 133], "ζ = 9/8*": [29, 34, 41, 43, 48, 62, 91, 96, 109, 114, 123, 149], "ζ = 3/2": [32, 33, 40, 59, 60, 86, 95, 101, 107, 114, 116, 132]}, "(ζ, ζ, 0)": {"ζ = 0": [0, 0, 0, 45, 47, 62, 95, 95, 108, 117, 140, 142], "ζ = 1/6*": [33, 40, 42, 56, 60, 71, 91, 94, 109, 113, 127, 136], "ζ = 1/4*": [38, 40, 42, 56, 73, 80, 91, 92, 109, 116, 123, 129], "ζ = 1/3*": [38, 42, 42, 55, 81, 81, 94, 94, 103, 116, 124, 124], "ζ = 1/2": [32, 33, 40, 59, 60, 86, 95, 101, 107, 114, 116, 132]}, "(0, 0, ζ)": {"ζ = 0": [0, 0, 0, 45, 45, 83, 95, 95, 107, 108, 117, 154], "ζ = 3/8*": [10, 10, 14, 44, 44, 81, 95, 95, 108, 108, 118, 154], "ζ = 3/4*": [20, 20, 28, 42, 42, 75, 94, 94, 108, 108, 119, 156], "ζ = 9/8*": [28, 28, 39, 39, 41, 67, 93, 93, 108, 109, 121, 158], "ζ = 3/2": [34, 34, 34, 34, 49, 61, 93, 93, 108, 109, 122, 158]}}, "density_of_states": {"bin_width_cm-1": 10, "percent_of_modes": [0, 0, 1, 13, 12, 10, 5, 4, 5, 15, 7, 13, 6, 6, 1, 0]}, "mean_frequency_cm-1": 81, "mean_frequency_by_element_cm-1": {"Tl": 43, "Gd": 95, "Te": 93}, "debye_temperature_of_the_mean_frequency_K": 156, "widest_gap_cm-1": 0, "zero_point_energy_meV_per_atom": 15.1, "vibrational_free_energy_meV_per_atom": {"50 K": 13, "100 K": 3, "200 K": -32, "298 K": -80, "600 K": -269, "1000 K": -582}, "vibrational_entropy_J_per_K_mol_atoms": {"50 K": 11.8, "100 K": 25.2, "200 K": 41.3, "298 K": 51.1, "600 K": 68.4, "1000 K": 81.1}, "isochoric_heat_capacity_J_per_K_mol_atoms": {"50 K": 16.1, "100 K": 22.0, "200 K": 24.1, "298 K": 24.6, "600 K": 24.9, "1000 K": 24.9}, "isochoric_specific_heat_at_298_K_J_per_g_K": 0.159, "mean_on_site_force_constant_N_per_m": {"Tl": 25, "Gd": 94, "Te": 70}, "rms_displacement_along_one_axis_at_298_K_Å": {"Tl": 0.149, "Gd": 0.098, "Te": 0.101}, "rms_displacement_along_one_axis_at_0_K_Å": {"Tl": 0.045, "Gd": 0.037, "Te": 0.04}, "rms_displacement_by_axis_at_298_K_Å": {"Tl": {"c": 0.144, "perpendicular to c": 0.151}, "Gd": {"c": 0.11, "perpendicular to c": 0.092}, "Te": {"c": 0.104, "perpendicular to c": 0.1}}}, "structure": {"cell": {"a": 4.447, "c": 24.242}, "sites": [["Tl", "3a", 0, 0, 0], ["Gd", "3b", 0, 0, 0.5], ["Te", "6c", 0, 0, 0.2392]], "relaxed_in": "r²SCAN+rVV10", "starting_structure": "a calculated one from the Materials Project"}, "ground_state": {"method": "r²SCAN+rVV10", "program": "dft", "energy_above_hull_meV_per_atom": 0, "magnetic_order": "antiferromagnetic"}, "notes_on_the_results": {"notes": ["For the interpolation, each force constant, apart from the dipoles' part, which is summed by Ewald's method, is shared among its pair's periodic images, with weights that fall as the seventh power of their distance, and the shares are then adjusted to meet Born and Huang's conditions of rotational invariance and zero stress. That leaves the modes at the superlattice's own wavevectors as they were calculated.", "The zone's boundary is listed only where a wave doubles the cell. The softest mode there has 80% of its kinetic energy on Tl and 13% on Te, and moves the atoms mostly perpendicular to c. Tl moves furthest.", "The spectrum has no gap wider than 6 cm⁻¹.", "The forces are those of its calculated antiferromagnetic order at 0 K.", "The dispersion's lines are in the reciprocal axes of the conventional cell, and run from Γ up to the wave that doubles the primitive cell. A point with * is interpolated, which is least sure for the lowest branches, and can make a real mode imaginary, or an imaginary one real. At ζ = 0 the longitudinal modes have their shift for that direction. On a superlattice under 10 Å across, a low mode with * can be off by half or more, as one was in our test of HfVGe. The moments make some equivalent directions unlike. Each line is only one of those, and its indices don't say which."]}, "run_times": {"this_property": ["r²SCAN+rVV10 single point, 43 runs (spin-polarised): from 16 s (8 atoms, 240 k-points) to 68 s (16 atoms, 120 k-points) on 16 vCPUs (AMD EPYC), summing to 33 min.", "PBEsol single point, 2 runs (8 atoms, spin-polarised): 10 s (36 k-points) and 28 s (192 k-points) on 4 vCPUs (AMD EPYC).", "PBEsol relaxation, 2 runs (8 atoms, spin-polarised): 14 s (80 k-points, 6 steps) and 16 s (162 k-points, 4 steps) on 16 vCPUs (AMD EPYC).", "PBEsol single point with band energies (8 atoms, 162 k-points, bands at 142 k-points, spin-polarised): 17 s on 16 vCPUs (AMD EPYC).", "PBEsol single point with band energies (8 atoms, 162 k-points, bands at 21 k-points, spin-polarised): 30 s on 4 vCPUs (AMD EPYC).", "PBEsol DFPT permittivity and Born charges with their ground state (8 atoms, 162 k-points, 576-point k-mesh for the field's response in a reduced basis, spin-polarised): 7.8 min on 16 vCPUs (AMD EPYC).", "phonopy, phonon spectrum and thermal properties from given force constants (4 atoms): 3 s on 4 vCPUs (AMD EPYC).", "phonopy, phonon spectrum and thermal properties from given force constants (4 atoms): 5 s on 1 vCPU (Intel Xeon).", "phonopy, phonon density of states from given force constants (4 atoms): 2 s on 1 vCPU (Intel Xeon).", "phonopy, phonon dispersion from given force constants (4 atoms): 1 s on 1 vCPU (Intel Xeon).", "Together these used 11 vCPU-hours."]}}